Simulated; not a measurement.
{"formula": "MgPd2Au", "space_group": "P4/mmm", "property": "relaxed structure and formation energy", "method": {"name": "r²SCAN", "program": "dft", "known_error": "On alloys and other crystals with few anions or none in our tests, it missed measured formation enthalpies by 0.05 eV per atom and volumes by 1.5% on average. Its competing phases and elements may have used any of our builds. Put on one zero, their energies agreed within 0.13 meV per atom in nine of ten, but about one magnetic run in fifty ended in another state."}, "notes": ["A learned potential took the relaxation's first steps, and DFT finished it. No distortion of lower symmetry was looked for, except any that an order of spins or orbitals brings, so the crystal may be unstable against one.", "The values with spin–orbit coupling rest on a further run, with no atom moved. All the others leave it out.", "The hull is built from a list of measured and predicted phases of these elements, in the same method. Most of those were relaxed by a learned potential and then loosely by DFT, which in a few left the potential's cell as it was.", "In our tests the cohesive energies of 22 transition metals missed by 0.4 eV per atom on average, and a compound carries its elements' errors in proportion.", "The states at the Fermi level are averaged over about 0.1 eV.", "The formation energy is relative to hcp Mg, fcc Pd (ferromagnetic in r²SCAN, unlike the real metal; the moments lower that metal by about 10 meV per Pd atom) and fcc Au."], "structure": {"cell": {"a": 4.065, "c": 3.828}, "sites": [["Mg", "1a", 0, 0, 0], ["Pd", "2e", 0, 0.5, 0.5], ["Au", "1c", 0.5, 0.5, 0]], "relaxed_in": "r²SCAN", "before_relaxation": {"source": "a calculated one from the Alexandria database", "space_group": "P4/mmm", "cell": {"a": 4.084, "c": 3.903}, "sites": [["Mg", "1a", 0, 0, 0], ["Pd", "2e", 0, 0.5, 0.5], ["Au", "1c", 0.5, 0.5, 0]]}}, "values": {"formation_energy_eV_per_atom": -0.541, "energy_above_hull_meV_per_atom": 0, "cohesive_energy_eV_per_atom": 3.87, "band_gap_eV": 0.0, "states_at_fermi_level_per_eV_per_atom": 0.43, "unenhanced_sommerfeld_coefficient_mJ_per_K2_per_mol_of_atoms": 1.01, "density_g_per_cm3": 11.39, "volume_Å3_per_atom": 15.82, "magnetic_order": "none", "formation_energy_with_spin_orbit_eV_per_atom": -0.546, "band_gap_with_spin_orbit_eV": 0.0, "states_at_fermi_level_with_spin_orbit_per_eV_per_atom": 0.46, "dimensions_of_bonding": 3, "is_polar": false, "nearest_neighbours_Å": {"Mg–Pd": 2.79, "Pd–Au": 2.79}, "neighbours": {"Mg": "8 Pd at 2.79 Å and 4 Au at 2.87 Å [cuboctahedron]", "Pd": "4 Mg at 2.79 Å, 4 Au at 2.79 Å and 4 Pd at 2.87 Å [cuboctahedron]", "Au": "8 Pd at 2.79 Å and 4 Mg at 2.87 Å [cuboctahedron]"}, "shortest_distances_of_other_pairs_Å": {"Mg–Mg": 3.83, "Au–Au": 3.83}, "lowest_mixture_of_other_formulas": [{"formula": "Mg2Pd3Au3", "space_group": "Pmmm", "share_of_atoms": 0.667, "formation_energy_eV_per_atom": -0.554, "structure_is_from": "OQMD"}, {"formula": "MgPd3", "space_group": "I4/mmm", "share_of_atoms": 0.333, "formation_energy_eV_per_atom": -0.471, "structure_is_from": "the Materials Project"}], "energy_above_that_mixture_meV_per_atom": -15}, "notes_on_the_results": {"notes": ["Another structure of this formula, one from the Materials Project in space group Fm-3m, lies 40 meV per atom above the crystal.", "The relaxed crystal is itself among the listed phases, one from OQMD.", "No lower state came from starting with parallel spins."]}, "run_times": {"relaxation_and_ground_state": ["The learned potential PET-MAD, first guess at the structure, which DFT may not use (4 atoms): 17 s on 4 vCPUs (AMD EPYC).", "r²SCAN single point, 4 runs (4 atoms): from 4 s (490 k-points, light settings) to 9 s (490 k-points, spin-polarised, light settings) on 4 vCPUs (AMD EPYC), summing to 27 s.", "r²SCAN relaxation (4 atoms, 588 k-points, 6 steps): 8 s on 4 vCPUs (AMD EPYC).", "r²SCAN relaxation (4 atoms, 3,072 k-points, 5 steps): 15 s on 16 vCPUs (AMD EPYC).", "r²SCAN single point with band energies (4 atoms, 686 k-points, bands at 307 k-points): 7 s on 4 vCPUs (AMD EPYC).", "r²SCAN single point with density of states (4 atoms, 2,304 k-points): 19 s on 4 vCPUs (AMD EPYC).", "r²SCAN+SOC single point with density of states (4 atoms, 2,304 k-points): 15 s on 16 vCPUs (AMD EPYC).", "Together these used 13 vCPU-minutes."]}}